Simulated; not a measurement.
{"layers_of": "Cp", "formula": "C5H5", "series": "Only the coverage changes.", "abbreviations": {"Cp": "cyclopentadienyl, C5H5"}, "face": "CoAl(110)", "about": "Part of a network of reactions for the thermal atomic layer deposition of CoAl on itself. The slab was cut from the crystal at rev-vdW-DF2's lattice (a = 2.839 Å), and is 6.2 Å thick, with its lowest 50% of atoms held and Al and Co outermost. It's the face that NiAl and RhAl have lowest in rev-vdW-DF2, and its surface energy is 5% above that of CoAl's own lowest, (210), at the middle of the film's range of chemical potentials. In rev-vdW-DF2's tests of this slab with Cl, CO and an adatom, a finer k-mesh than the energies' moved an energy of adsorption by up to 0.02 eV (0.8%), a wider cell (where the site was the same) by 0.006 eV (0.3%), and more held layers by 0.04 eV (1.9%), where the percentages are of those energies' mean size. The clean slab has no moment in rev-vdW-DF2, but r²SCAN+rVV10 has a magnetic state that is 41 meV an atom lower, which isn't used.", "method": "Plane-wave PAW DFT in our DFT code. rev-vdW-DF2 made the structures and vibrations, from starts that learned potentials proposed, and r²SCAN+rVV10, optB88-vdW and RPBE are single points on those structures. optB88-vdW is close kin to rev-vdW-DF2, so their agreement shows little. RPBE has no dispersion, so it binds large fragments too weakly, to the slab and to each other. A star marks what is adsorbed. Energies are electronic, with no zero-point energy unless they say so. PET-MAD ran with D3 dispersion. The slab is Al56Co56, with its lowest 56 atoms held, in a cell of 1.60 nm² by 25 Å, with a dipole correction. Its k-mesh is 2×2 shifted for structures and 2×2 shifted for energies, which are extrapolated from a Gaussian smearing of 0.2 eV. Each energy had a search for lower electronic states. rev-vdW-DF2's also tested for a magnet, and the other methods have spin only where it found one. Each layer is the lowest that was found with every copy whole and touching the slab, and with no atom of the slab over about 1.8 Å from its site. It has to repeat with the cell, so an order that doesn't fit is missed. Copies may not come within bonding distance, of about 1.25 single bonds, except by metal, Si or B atoms, or as bare P. Nothing here tests a layer against breaking up, or against a compound of the film. The cell holds only a few copies, and some counts can't pack evenly in it. So where the binding jumps, and by how much, depends on the cell as well as on the ligand. ", "known_errors": ["Against 9 binding energies of H, O and small molecules on Ru, Rh and Ir, derived from measurements, the mean absolute error was 0.33 eV (29% of the mean size) in rev-vdW-DF2, 0.49 (43%) in r²SCAN+rVV10, 0.33 (29%) in optB88-vdW and 0.29 (25%) in RPBE. In rev-vdW-DF2, all of them were too strong. RPBE's error is mostly that of NH₃ and two alkanes, which it binds too weakly or not at all. In rev-vdW-DF2, 7 differences between them of over 0.2 eV (0.61 on average) were 25% off, and 100% had the right sign. So rev-vdW-DF2 missed our pass mark (0.2 eV and 25%, with differences under 50% off and 85% right in sign). Trends between faces are barely tested. No measured case had a halogen, a precursor or a large ligand, or was on Mo or a compound.", "Against the 7 densest layers seen in vacuum on Ru and Rh, the mean absolute error was 0.10 of a layer (17% of the mean size) in rev-vdW-DF2, 0.14 (23%) in r²SCAN+rVV10, 0.10 (17%) in optB88-vdW and 0.08 (14%) in RPBE. Ours end where one more molecule binds by under 30 kT, partly at assumed temperatures, and Cl's and Br's were 56% and 31% too dense in rev-vdW-DF2, though slow sticking may limit the measured ones. Against 2 measured falls of binding with coverage on Ru, the mean absolute error was 0.18 eV (41% of the mean size) in rev-vdW-DF2, 0.15 (34%) in r²SCAN+rVV10, 0.18 (40%) in optB88-vdW and 0.07 (16%) in RPBE. So rev-vdW-DF2 met our pass mark (20% in the layers, and 0.2 eV and 50% in the falls). No measured case was of a large ligand, or on Mo or a compound.", "For 42 random fragments and faces, a search twice as long from another seed differed by 0.010 eV a copy on average over 216 counts (4% of their mean change with coverage), and 0.24 at worst, where no atom of the slab had moved by over 0.8 Å. Where one had, it was 0.037 eV a copy on average over 69 counts (11% of their mean change with coverage), and 0.23 at worst.", "In 54 random cases with no spin in the narrower cells, VASP's r²SCAN+rVV10 gave the changes in a copy's mean energy with coverage within 0.011 eV of this program's on average (2.4% of their mean size), and 0.05 eV at worst."], "search": "At each count the learned potential PET-MAD began 64 to 112 relaxations, of ordered and random arrangements and of changes to the lowest. Another learned potential also ranked the lowest, with short anneals. DFT relaxed up to 4 of each count, and a lower one may exist.", "reaction": "5 CH4(g) → (Cp)* + 7.5 H2(g)", "how_to_read": "A further copy's energy is the mean for those added since the row before. Structures have z from the clean slab's highest atom, and leave out H. Distances between copies leave out H.", "clean_face_in_rev-vdW-DF2": {"sides_Å": [[13.91, 0.0], [-4.64, 11.47]], "repeats_of_its_smallest_cell": 14, "work_function_eV": 5.01, "highest_atoms_Å": "Al 6.95 9.83 -2.12; Al 9.27 6.56 -2.12; Al 11.59 3.28 -2.12; Al 4.64 8.19 -2.12; Al 6.95 4.92 -2.12; Al 9.27 1.64 -2.12; Al 0.00 9.83 -2.12; Al 2.32 6.56 -2.12; Al 4.64 3.28 -2.12; Al 2.32 11.47 -2.12; Al -2.32 8.19 -2.12; Al 0.00 4.92 -2.12; Al 2.32 1.64 -2.12; Al 9.27 11.47 -2.12; Co 6.95 7.38 -2.14; Co 9.27 4.10 -2.14; Co 11.59 0.82 -2.14; Co 4.64 5.74 -2.14; Co 6.95 2.46 -2.14; Co 4.64 10.65 -2.14; Co 0.00 7.37 -2.14; Co 2.32 4.10 -2.14; Co 4.64 0.82 -2.14; Co 2.32 9.01 -2.14; Co 11.59 5.74 -2.14; Co 0.00 2.46 -2.14; Co -2.32 10.65 -2.14; Co 9.27 9.01 -2.14; Al 8.11 8.19 0.00; Al 10.43 4.92 0.00; Al 12.75 1.64 0.00; Al 5.79 6.56 0.00; Al 8.11 3.28 0.00; Al 10.43 0.00 0.00; Al 1.16 8.19 0.00; Al 3.48 4.92 0.00; Al 5.79 1.64 0.00; Al 3.48 9.83 0.00; Al -1.16 6.56 0.00; Al 1.16 3.28 0.00; Al 3.48 0.00 0.00; Al -3.48 9.83 0.00; Co 5.79 9.01 -0.19; Co 8.11 5.74 -0.19; Co 10.43 2.46 -0.19; Co 3.48 7.37 -0.19; Co 5.79 4.10 -0.19; Co 8.11 0.82 -0.19; Co -1.16 9.01 -0.19; Co 1.16 5.74 -0.19; Co 3.48 2.46 -0.19; Co 1.16 10.65 -0.19; Co 10.43 7.38 -0.19; Co -1.16 4.10 -0.19; Co 1.16 0.82 -0.19; Co 8.11 10.65 -0.19"}, "layers": [{"copies": 1, "per_nm²": 0.6, "each_further_copy_eV": {"rev-vdW-DF2": 4.59, "r²SCAN+rVV10": 5.09, "optB88-vdW": 4.72, "RPBE": 6.35, "range": "1.76 eV, 34% of their mean size (0.50 eV without RPBE)", "signs": "agree"}, "in_rev-vdW-DF2": {"copies_by_their_bonds": {"C to 1 Al; C to 1 Al and 1 Co (×2); C to 1 Co (×2)": 1}, "bonds_to_the_slab_Å": {"C–Al": "2.11 to 2.50", "C–Co": "2.10 to 2.12"}, "mean_bader_charge_e": -1.01, "work_function_eV": 4.55, "largest_move_of_a_slab_atom_Å": 0.15, "structure_Å": "C 10.66 4.60 2.03; C 10.20 3.20 1.92; C 11.34 2.32 1.84; C 12.57 3.18 1.84; C 12.13 4.56 1.92"}}, {"copies": 2, "per_nm²": 1.3, "each_further_copy_eV": {"rev-vdW-DF2": 4.6, "r²SCAN+rVV10": 5.12, "optB88-vdW": 4.72, "RPBE": 6.45, "range": "1.85 eV, 35% of their mean size (0.52 eV without RPBE)", "signs": "agree"}, "mean_of_all_copies_eV": {"rev-vdW-DF2": 4.59, "r²SCAN+rVV10": 5.1, "optB88-vdW": 4.72, "RPBE": 6.4}, "in_rev-vdW-DF2": {"copies_by_their_bonds": {"C to 1 Al; C to 1 Al and 1 Co (×2); C to 1 Co (×2)": 2}, "bonds_to_the_slab_Å": {"C–Al": "2.10 to 2.51", "C–Co": "2.09 to 2.12"}, "to_the_nearest_other_copy_Å": "3.66", "mean_bader_charge_e": -1.05, "work_function_eV": 4.23, "largest_move_of_a_slab_atom_Å": 0.15, "structure_Å": "C 8.35 7.89 2.03; C 7.90 6.48 1.91; C 9.05 5.61 1.84; C 10.27 6.48 1.85; C 9.83 7.85 1.93; C 5.55 1.94 2.03; C 6.01 3.35 1.91; C 4.86 4.22 1.84; C 3.64 3.35 1.85; C 4.08 1.98 1.93"}}, {"copies": 3, "per_nm²": 1.9, "each_further_copy_eV": {"rev-vdW-DF2": 4.69, "r²SCAN+rVV10": 5.27, "optB88-vdW": 4.77, "RPBE": 6.57, "range": "1.88 eV, 35% of their mean size (0.58 eV without RPBE)", "signs": "agree"}, "mean_of_all_copies_eV": {"rev-vdW-DF2": 4.63, "r²SCAN+rVV10": 5.16, "optB88-vdW": 4.74, "RPBE": 6.45}, "in_rev-vdW-DF2": {"copies_by_their_bonds": {"C to 1 Al; C to 1 Al and 1 Co (×2); C to 1 Co (×2)": 2, "C to 1 Al and 1 Co; C to 1 Co (×2)": 1}, "bonds_to_the_slab_Å": {"C–Al": "2.09 to 2.55", "C–Co": "2.05 to 2.23"}, "to_the_nearest_other_copy_Å": "3.46 to 3.48", "mean_bader_charge_e": -0.98, "work_function_eV": 4.04, "largest_move_of_a_slab_atom_Å": 0.16, "structure_Å": "C 3.24 10.12 2.02; C 3.73 11.50 1.90; C 2.61 12.41 1.85; C 1.37 11.58 1.84; C 1.77 10.19 1.90; C -0.79 2.42 2.44; C -1.08 3.78 1.99; C -2.52 3.82 1.73; C -3.07 2.46 1.94; C -1.94 1.66 2.41; C -3.26 9.56 2.01; C -3.68 8.14 1.91; C -2.51 7.30 1.82; C -1.31 8.19 1.82; C -1.78 9.55 1.88"}}, {"copies": 4, "per_nm²": 2.5, "each_further_copy_eV": {"rev-vdW-DF2": 4.7, "r²SCAN+rVV10": 5.28, "optB88-vdW": 4.76, "RPBE": 6.6, "range": "1.90 eV, 36% of their mean size (0.58 eV without RPBE)", "signs": "agree"}, "mean_of_all_copies_eV": {"rev-vdW-DF2": 4.64, "r²SCAN+rVV10": 5.19, "optB88-vdW": 4.74, "RPBE": 6.49}, "in_rev-vdW-DF2": {"copies_by_their_bonds": {"C to 1 Al; C to 1 Al and 1 Co (×2); C to 1 Co (×2)": 2, "C to 1 Al and 1 Co; C to 1 Co (×2)": 2}, "bonds_to_the_slab_Å": {"C–Al": "2.09 to 2.54", "C–Co": "2.05 to 2.25"}, "to_the_nearest_other_copy_Å": "3.49", "mean_bader_charge_e": -0.95, "work_function_eV": 3.88, "largest_move_of_a_slab_atom_Å": 0.16, "structure_Å": "C -3.23 9.59 2.01; C -3.69 8.18 1.89; C -2.54 7.30 1.83; C -1.32 8.17 1.82; C -1.75 9.54 1.89; C 3.22 10.07 2.00; C 3.68 11.48 1.89; C 2.54 12.36 1.83; C 1.31 11.49 1.83; C 1.75 10.12 1.88; C 6.61 6.53 2.43; C 5.46 5.77 2.45; C 5.74 4.41 2.00; C 7.19 4.38 1.72; C 7.74 5.73 1.94; C 11.93 1.66 2.43; C 13.08 2.44 2.46; C 12.78 3.79 1.99; C 11.34 3.81 1.72; C 10.80 2.45 1.95"}}, {"copies": 5, "per_nm²": 3.1, "each_further_copy_eV": {"rev-vdW-DF2": 5.65, "r²SCAN+rVV10": 6.1, "optB88-vdW": 5.8, "RPBE": 8.2, "range": "2.55 eV, 40% of their mean size (0.45 eV without RPBE)", "signs": "agree"}, "mean_of_all_copies_eV": {"rev-vdW-DF2": 4.85, "r²SCAN+rVV10": 5.37, "optB88-vdW": 4.96, "RPBE": 6.83}, "in_rev-vdW-DF2": {"copies_by_their_bonds": {"C to 1 Al; C to 1 Al and 1 Co; C to 1 Co (×3)": 1, "C to 1 Al and 2 Co; C to 1 Co (×2)": 1, "C to 1 Al and 1 Co; C to 1 Co (×2)": 1, "C to 1 Al; C to 1 Al and 1 Co (×3); C to 1 Co": 1, "C to 1 Al; C to 1 Al and 1 Co (×2); C to 1 Co (×2)": 1}, "bonds_to_the_slab_Å": {"C–Al": "2.09 to 2.54", "C–Co": "2.03 to 2.32"}, "to_the_nearest_other_copy_Å": "3.03 to 3.34", "mean_bader_charge_e": -1.04, "work_function_eV": 3.8, "largest_move_of_a_slab_atom_Å": 0.24, "structure_Å": "C -3.26 9.57 2.00; C -3.66 8.15 1.87; C -2.48 7.31 1.80; C -1.29 8.22 1.81; C -1.79 9.58 1.88; C 13.13 2.25 2.37; C 12.77 3.59 1.92; C 11.31 3.56 1.70; C 10.85 2.18 1.92; C 12.02 1.43 2.38; C 1.98 4.88 2.48; C 3.28 5.32 2.55; C 3.38 6.68 2.01; C 2.01 7.08 1.68; C 1.14 5.91 1.89; C 3.08 10.07 2.00; C 3.67 11.41 1.87; C 2.63 12.40 1.79; C 1.33 11.67 1.79; C 1.62 10.26 1.89; C 8.53 5.29 1.84; C 7.43 6.20 1.72; C 6.19 5.40 1.71; C 6.54 4.01 1.91; C 8.02 3.91 2.02"}}, {"copies": 6, "per_nm²": 3.8, "each_further_copy_eV": {"rev-vdW-DF2": 5.75, "r²SCAN+rVV10": 6.33, "optB88-vdW": 5.7, "RPBE": 7.79, "range": "2.09 eV, 33% of their mean size (0.63 eV without RPBE)", "signs": "agree"}, "mean_of_all_copies_eV": {"rev-vdW-DF2": 5.0, "r²SCAN+rVV10": 5.53, "optB88-vdW": 5.08, "RPBE": 6.99}, "in_rev-vdW-DF2": {"copies_by_their_bonds": {"C to 1 Al and 2 Co; C to 1 Co (×2)": 2, "C to 1 Al and 1 Co; C to 1 Co (×2)": 2, "C to 1 Al; C to 1 Al and 1 Co (×2); C to 1 Co (×2)": 2}, "bonds_to_the_slab_Å": {"C–Al": "2.08 to 2.52", "C–Co": "2.04 to 2.29"}, "to_the_nearest_other_copy_Å": "2.96 to 3.10", "mean_bader_charge_e": -0.93, "work_function_eV": 3.9, "largest_move_of_a_slab_atom_Å": 0.18, "structure_Å": "C 2.24 5.33 2.98; C 3.39 6.09 3.04; C 3.33 7.17 2.09; C 1.94 7.17 1.57; C 1.33 5.90 2.02; C 2.53 10.02 2.82; C 3.60 10.87 2.67; C 3.21 12.04 1.90; C 1.76 11.86 1.62; C 1.39 10.53 2.09; C -3.37 9.34 1.99; C -3.84 7.96 1.85; C -2.70 7.06 1.76; C -1.46 7.91 1.75; C -1.90 9.29 1.84; C 12.01 1.66 2.59; C 12.95 2.66 2.65; C 12.47 3.85 1.97; C 11.05 3.57 1.65; C 10.80 2.16 1.94; C 8.26 5.24 1.86; C 7.05 6.01 1.73; C 5.91 5.03 1.72; C 6.47 3.72 1.86; C 7.94 3.80 2.00; C 2.57 0.54 2.98; C 3.65 1.40 2.97; C 3.41 2.46 2.02; C 2.02 2.30 1.56; C 1.57 0.98 2.04"}}, {"copies": 7, "per_nm²": 4.4, "each_further_copy_eV": {"rev-vdW-DF2": 5.45, "r²SCAN+rVV10": 6.07, "optB88-vdW": 5.34, "RPBE": 7.31, "range": "1.97 eV, 33% of their mean size (0.73 eV without RPBE)", "signs": "agree"}, "mean_of_all_copies_eV": {"rev-vdW-DF2": 5.06, "r²SCAN+rVV10": 5.61, "optB88-vdW": 5.12, "RPBE": 7.04}, "in_rev-vdW-DF2": {"copies_by_their_bonds": {"C to 1 Al and 2 Co; C to 1 Co (×2)": 6, "C to 1 Co (×2); H to 1 Co (×2)": 1}, "bonds_to_the_slab_Å": {"C–Al": "2.23 to 2.28", "C–Co": "2.04 to 2.36", "H–Co": "1.72"}, "to_the_nearest_other_copy_Å": "3.13 to 3.22", "mean_bader_charge_e": -0.77, "work_function_eV": 4.03, "largest_move_of_a_slab_atom_Å": 0.17, "structure_Å": "C 4.53 9.56 2.78; C 3.36 8.84 2.82; C 3.48 7.64 2.01; C 4.89 7.59 1.59; C 5.50 8.88 1.95; C 0.35 6.41 3.10; C -0.77 6.02 3.85; C -1.51 5.08 3.11; C -0.85 4.86 1.87; C 0.34 5.71 1.86; C -0.25 11.17 2.81; C -1.28 10.27 2.80; C -0.94 9.13 1.97; C 0.47 9.33 1.57; C 0.86 10.68 2.00; C 9.16 3.08 2.83; C 8.06 2.26 2.78; C 8.34 1.10 1.95; C 9.77 1.21 1.59; C 10.23 2.54 2.01; C 13.83 1.48 2.67; C 12.68 0.75 2.77; C 12.81 -0.50 2.04; C 14.21 -0.58 1.62; C 14.82 0.73 1.91; C 10.18 7.34 2.01; C 9.13 7.92 2.82; C 8.02 7.12 2.80; C 8.26 5.96 1.96; C 9.68 6.03 1.57; C 4.32 4.70 2.75; C 3.21 3.90 2.67; C 3.53 2.69 1.92; C 4.97 2.76 1.62; C 5.43 4.10 2.02"}}, {"copies": 8, "per_nm²": 5.0, "each_further_copy_eV": {"rev-vdW-DF2": 9.22, "r²SCAN+rVV10": 10.14, "optB88-vdW": 9.03, "RPBE": 10.78, "range": "1.75 eV, 18% of their mean size (1.11 eV without RPBE)", "signs": "agree"}, "mean_of_all_copies_eV": {"rev-vdW-DF2": 5.58, "r²SCAN+rVV10": 6.18, "optB88-vdW": 5.61, "RPBE": 7.51}, "in_rev-vdW-DF2": {"copies_by_their_bonds": {"C to 1 Al and 1 Co; C to 1 Co; H to 1 Co": 2, "C to 1 Co": 2, "C to 1 Al and 1 Co; C to 1 Co; H to 1 Co (×2)": 2, "C to 1 Al and 1 Co; C to 1 Co (×2)": 1, "C to 1 Al and 2 Co; C to 1 Co (×2)": 1}, "bonds_to_the_slab_Å": {"C–Al": "2.29 to 2.30", "C–Co": "2.03 to 2.37", "H–Co": "1.68 to 1.73"}, "to_the_nearest_other_copy_Å": "2.97 to 3.12", "mean_bader_charge_e": -0.64, "work_function_eV": 4.45, "largest_move_of_a_slab_atom_Å": 0.19, "structure_Å": "C 8.64 3.03 2.48; C 7.71 2.38 3.32; C 7.67 1.03 2.98; C 8.58 0.78 1.90; C 9.22 2.07 1.58; C -2.04 5.61 4.03; C -2.59 4.30 4.18; C -2.25 3.56 3.06; C -1.48 4.38 2.14; C -1.36 5.66 2.83; C 6.97 11.45 2.96; C 6.02 10.89 3.81; C 5.42 9.78 3.16; C 6.02 9.64 1.89; C 7.03 10.68 1.74; C 4.92 5.64 4.02; C 4.37 4.32 4.18; C 4.70 3.58 3.06; C 5.47 4.38 2.14; C 5.60 5.67 2.82; C 0.01 11.46 2.95; C -0.93 10.90 3.80; C -1.53 9.79 3.17; C -0.93 9.64 1.89; C 0.08 10.68 1.74; C 9.32 8.34 2.53; C 8.18 7.59 2.60; C 8.38 6.30 1.95; C 9.80 6.24 1.60; C 10.36 7.58 1.86; C 2.36 8.33 2.53; C 1.22 7.59 2.60; C 1.42 6.29 1.95; C 2.84 6.24 1.60; C 3.40 7.58 1.86; C 1.69 3.03 2.48; C 0.76 2.37 3.33; C 0.72 1.03 2.98; C 1.62 0.78 1.90; C 2.26 2.07 1.58"}}], "denser_layers": "With 9 copies PET-MAD's relaxations left no such layer: two copies came within bonding distance (23 starts); a copy rose out of contact with the slab (9 starts). DFT didn't try that count. Beyond 7 in the cell further copies bind over 3.5 eV more weakly than a lone one in rev-vdW-DF2, so those rows are forced packings. A real layer may saturate well before that.", "unevenness": "In rev-vdW-DF2 these counts lie above patches of a thinner and a denser layer: 6 (0.17 eV a cell). Either the copies gather into islands, or the cell or the search missed a lower arrangement.", "whether_the_methods_agree_on_further_copies": {"margin_eV": 0.05, "on_each_member's_sign": {"agree": 8, "disagree": 0}, "on_each_pair's_order": {"agree": 21, "disagree": 1, "too_close_to_tell": 6}}, "run_times": ["a search for a fragment's layers with the learned potential PET-MAD (212 atoms): 4,783 s on 16 vCPUs (AMD EPYC).", "anneals by molecular dynamics, and relaxations with a learned potential, and not DFT, 8 runs (122 to 192 atoms): 107 to 147 s each on one shared H100.", "relaxations with a learned potential, and not DFT, 8 runs (122 to 192 atoms): 1 to 3 s each on one shared H100.", "rev-vdW-DF2 relaxation of a slab in our DFT code, 33 runs (112 to 192 atoms): 87 to 770 s each on 16 vCPUs (AMD EPYC).", "rev-vdW-DF2 single point on a slab in our DFT code, with a search for lower electronic states, 10 runs (112 to 192 atoms): 39 to 2,037 s each on 16 vCPUs (AMD EPYC).", "r²SCAN+rVV10 single point on a slab in our DFT code, with a search for lower electronic states, 9 runs (112 to 192 atoms): 229 to 290 s each on 16 vCPUs (AMD EPYC).", "optB88-vdW single point on a slab in our DFT code, with a search for lower electronic states, 9 runs (112 to 192 atoms): 59 to 78 s each on 16 vCPUs (AMD EPYC).", "RPBE single point on a slab in our DFT code, with a search for lower electronic states, 9 runs (112 to 192 atoms): 37 to 67 s each on 16 vCPUs (AMD EPYC)."]}